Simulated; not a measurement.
{"formula": "LaCo3CuC", "space_group": "P6/mmm", "property": "magnetic moments under pressure", "method": {"name": "r²SCAN, from cells of slightly less and more volume with the shape and atoms relaxed, at 0 K", "program": "dft", "known_error": "In our tests of r²SCAN on three strongly magnetic metals, the net moment's fall with pressure was within 12% of the measured one in two of them, but three times too small in YFe₂, and in 29 crystals whose d ln m/d ln V was 1 or more, another meta-GGA found no magnetic order in half, and typically differed by a factor of two in the rest."}, "notes": ["The remaining notes are on the crystal's structure and ground state.", "r²SCAN puts the magnetic metals Cr, Fe and Co too low in energy beside many of their compounds, so one that has been made can seem unstable, most of all where that element is among its competing phases.", "r²SCAN can give a metal moments that are too large, or that the real one lacks, and can choose the wrong order."], "structure": {"cell": {"a": 5.121, "c": 6.674}, "sites": [["La", "1a", 0, 0, 0], ["La", "1b", 0, 0, 0.5], ["Co", "6i", 0.5, 0, 0.3079], ["Cu", "2c", "1/3", "2/3", 0], ["C", "2d", "1/3", "2/3", 0.5]], "relaxed_in": "r²SCAN", "starting_structure": "a calculated one, made by putting other elements into a structure from the Materials Project or the Crystallography Open Database and relaxing it with the learned potential PET-OMat"}, "values": {"log_moment_slope_with_log_volume": 4.52, "hydrostatic_bulk_modulus_GPa": 151}, "ground_state": {"method": "r²SCAN", "program": "dft", "energy_above_hull_meV_per_atom": 125, "magnetic_order": "ferrimagnetic"}, "notes_on_the_results": {"notes": ["With 2% less and more volume (steps of 0.02 in ln V), and the shape and atoms relaxed, in the same magnetic order, the pressure changes by +3.19 and −2.85 GPa, which is a bulk modulus of 151 GPa. Each 1% of volume changes a by 0.32% and c by 0.35%.", "The integral of the spin density's size, which is 0.35 μB per atom, changes by −8.54% when squeezed and by +9.55% when stretched, so d ln m/d ln V is 4.52. The net moment changes by −0.032 and +0.042 μB per formula unit."]}, "run_times": {"this_property": ["r²SCAN relaxation in a fixed cell, 6 runs (12 atoms, 576 k-points, spin-polarised): from 35 s (2 steps) to 2.0 min (3 steps) on 16 vCPUs, summing to 6.5 min."]}}